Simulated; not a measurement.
{"formula": "Bi4V2O11", "space_group": "P1", "property": "band gap", "method": {"name": "HSE06, without phonons or spin–orbit coupling, but for the values that name the coupling", "program": "dft"}, "notes": ["The change that spin–orbit coupling makes to the gap is from HSE06 made self-consistent with it.", "Coordinates of k are in the reciprocal axes of the conventional cell."], "caution": "The crystal's structure or ground state is in some doubt; see the notes after the results.", "structure": {"cell": {"a": 5.659, "b": 6.787, "c": 8.321, "alpha": 76.63, "beta": 75.5, "gamma": 70.26}, "sites": [["Bi", "1a", 0, 0, 0], ["Bi", "1a", 0.0741, 0.427, 0.6459], ["Bi", "1a", 0.5796, 0.6027, 0.3316], ["Bi", "1a", 0.9051, 1.0035, 0.5284], ["V", "1a", 0.4448, 0.145, 0.2817], ["V", "1a", 0.5812, 0.8212, 0.8935], ["O", "1a", 0.2194, 0.7032, 0.5038], ["O", "1a", 0.1744, 0.0972, 0.2695], ["O", "1a", 0.3436, 0.7154, 1.0073], ["O", "1a", 0.4022, 0.2945, 0.4386], ["O", "1a", 0.4412, 0.0792, 0.8541], ["O", "1a", 0.5897, 0.2585, 0.1034], ["O", "1a", 0.7405, 0.7337, 0.7027], ["O", "1a", 0.6668, 0.9008, 0.3368], ["O", "1a", 0.8039, 0.7672, 0.0218], ["O", "1a", 0.8366, 0.4193, 0.4925], ["O", "1a", 1.0222, 0.0617, 0.7351]], "relaxed_in": "r²SCAN+rVV10", "starting_structure": "a calculated one from the Alexandria database"}, "values": {"band_gap_eV": 4.02, "gap_type": "indirect, but nearly direct", "valence_top_at": "Γ", "conduction_bottom_at": "zone-boundary point k = (0.5, 0.5, 0.5)", "least_direct_gap_eV": 4.03, "least_direct_gap_at": "Γ", "band_gap_with_spin_orbit_eV": 3.59, "gap_type_with_spin_orbit": "indirect", "least_direct_gap_with_spin_orbit_eV": 3.71}, "ground_state": {"method": "r²SCAN+rVV10", "program": "dft", "energy_above_hull_meV_per_atom": 100, "band_gap_eV": 3.1, "band_gap_with_spin_orbit_eV": 2.85, "magnetic_order": "none"}, "notes_on_the_results": {"notes": ["The remaining notes are on the crystal's structure and ground state.", "The crystal's relaxation moved far from the starting structure.", "The crystal's strongest bonds, judged by their lengths, formed layers before its relaxation, and now form a three-dimensional network.", "By learned potentials' estimate, a mixture with Bi₃VO₇ (from OQMD, space group P-1), which is large and not calculated here, lies about 7 meV per atom below the lowest calculated mixture of competing phases. That is too little for an estimate to count, so the energy above the hull may be too low. The estimate rests on a structure that a learned potential relaxed, and DFT didn't.", "Another structure of this formula, one from the Materials Project in space group P2_1/c, lies 100 meV per atom below the crystal."], "on_the_method": {"known_error": "In our tests on 35 oxides of early transition metals to which it gave over 4 eV, HSE06's gap was always wider than the measured one, mostly an edge of absorption, by 1.0 eV on average."}}, "run_times": {"this_property": ["HSE06 single point with band energies, 2 runs (17 atoms): 20 s (18 k-points, bands at 8 k-points) and 25 s (12 k-points, bands at 3 k-points) on 16 vCPUs.", "HSE06+SOC single point with band energies (17 atoms, 12 k-points, bands at 3 k-points): 1.9 min on 16 vCPUs (AMD EPYC).", "Together these used 42 vCPU-minutes."]}}